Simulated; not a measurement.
{"formula": "CsPd2F5", "space_group": "Imma", "property": "shifts of the vibrations at Γ with pressure", "method": {"name": "harmonic modes at Γ, from force constants by displacements in r²SCAN, in cells with 2% less and more volume, with the shape and atoms relaxed, in the same magnetic order", "program": "The DFT code, with our own scripts for the modes and their slopes", "known_error": "We haven't tested a magnet's slopes against measurement, but in 14 insulators without moments, half of 62 measured slopes, all under 10 cm⁻¹ per GPa, were met within 0.4."}, "notes": ["A Grüneisen parameter is −d ln ν/d ln V, and a slope is that times the frequency over the bulk modulus, both at zero pressure and 0 K.", "Under 50 cm⁻¹ neither a Grüneisen parameter nor a slope counts as a value, since a small error in the forces can change them much.", "In our tests, two codes' Grüneisen parameters differed by up to 0.15 for lines above 170 cm⁻¹, and mostly by up to 0.4 for those from 90 to 150, and none under 90 was compared. For a line near 90 cm⁻¹ that pressure softens fast, they were −5.9 and −4.4.", "Polar modes are taken at their transverse frequencies.", "The remaining notes are on the crystal's structure and ground state.", "r²SCAN can choose the wrong magnetic order, or give one to a crystal that really has none."], "caution": "The crystal's structure or ground state is in some doubt; see the notes after the results.", "structure": {"cell": {"a": 6.47, "b": 7.925, "c": 10.732}, "sites": [["Cs", "4e", 0, 0.25, 0.6105], ["Pd", "4a", 0, 0, 0], ["Pd", "4c", 0.25, 0.25, 0.25], ["F", "4e", 0, 0.25, 0.9174], ["F", "16j", 0.2542, 0.0736, 0.1204]], "relaxed_in": "r²SCAN", "starting_structure": "a measured one from the Crystallography Open Database"}, "values": {"highest_mode_slope_cm-1_per_GPa": 9.6, "highest_mode_gruneisen_parameter": 0.68, "least_gruneisen_parameter_of_modes_from_50_cm-1": -0.4, "modes": [{"frequency_cm-1": 44, "symmetry": "B1u", "allowed_in": "infrared", "gruneisen_parameter": null, "slope_cm-1_per_GPa": null, "kinetic_energy_and_motion": "Cs 69%, Pd 23%"}, {"frequency_cm-1": 49, "symmetry": "Ag", "allowed_in": "Raman", "gruneisen_parameter": null, "slope_cm-1_per_GPa": null, "kinetic_energy_and_motion": "Cs 100%"}, {"frequency_cm-1": 61, "symmetry": "B3g", "allowed_in": "Raman", "gruneisen_parameter": 0.2, "slope_cm-1_per_GPa": 0.3, "kinetic_energy_and_motion": "Cs 54%, F 46%"}, {"frequency_cm-1": 64, "symmetry": "B1g", "allowed_in": "Raman", "gruneisen_parameter": -0.4, "slope_cm-1_per_GPa": -0.7, "kinetic_energy_and_motion": "F 100%"}, {"frequency_cm-1": 66, "symmetry": "B2g", "allowed_in": "Raman", "gruneisen_parameter": 3.0, "slope_cm-1_per_GPa": 5.4, "kinetic_energy_and_motion": "Cs 100%"}, {"frequency_cm-1": 71, "symmetry": "B3u", "allowed_in": "infrared", "gruneisen_parameter": 2.9, "slope_cm-1_per_GPa": 5.5, "kinetic_energy_and_motion": "Cs 68%, Pd 24%"}, {"frequency_cm-1": 79, "symmetry": "B2u", "allowed_in": "infrared", "gruneisen_parameter": 2.7, "slope_cm-1_per_GPa": 5.8, "kinetic_energy_and_motion": "Cs 66%, Pd 28%"}, {"frequency_cm-1": 87, "symmetry": "B1u", "allowed_in": "infrared", "gruneisen_parameter": 2.7, "slope_cm-1_per_GPa": 6.3, "kinetic_energy_and_motion": "Pd 76%, F 23%"}, {"frequency_cm-1": 89, "symmetry": "Au", "allowed_in": "neither Raman nor infrared", "gruneisen_parameter": 0.6, "slope_cm-1_per_GPa": 1.4, "kinetic_energy_and_motion": "Pd 68%, F 32%"}, {"frequency_cm-1": 91, "symmetry": "B3u", "allowed_in": "infrared", "gruneisen_parameter": 0.7, "slope_cm-1_per_GPa": 1.8, "kinetic_energy_and_motion": "Pd 67%, F 33%"}, {"frequency_cm-1": 92, "symmetry": "B3g", "allowed_in": "Raman", "gruneisen_parameter": 1.8, "slope_cm-1_per_GPa": 4.5, "kinetic_energy_and_motion": "F 55%, Cs 45%"}, {"frequency_cm-1": 104, "symmetry": "B2u", "allowed_in": "infrared", "gruneisen_parameter": -0.2, "slope_cm-1_per_GPa": -0.7, "kinetic_energy_and_motion": "Pd 85%, F 15%"}, {"frequency_cm-1": 122, "symmetry": "B2g", "allowed_in": "Raman", "gruneisen_parameter": 2.2, "slope_cm-1_per_GPa": 7.4, "kinetic_energy_and_motion": "F 100%"}, {"frequency_cm-1": 126, "symmetry": "B1u", "allowed_in": "infrared", "gruneisen_parameter": 0.3, "slope_cm-1_per_GPa": 1.2, "kinetic_energy_and_motion": "Pd 64%, F 35%"}, {"frequency_cm-1": 126, "symmetry": "Au", "allowed_in": "neither Raman nor infrared", "gruneisen_parameter": 0.7, "slope_cm-1_per_GPa": 2.4, "kinetic_energy_and_motion": "Pd 66%, F 34%"}, {"frequency_cm-1": 151, "symmetry": "B2u", "allowed_in": "infrared", "gruneisen_parameter": 0.6, "slope_cm-1_per_GPa": 2.5, "kinetic_energy_and_motion": "Pd 70%, F 26%"}, {"frequency_cm-1": 154, "symmetry": "B3u", "allowed_in": "infrared", "gruneisen_parameter": 0.7, "slope_cm-1_per_GPa": 3.0, "kinetic_energy_and_motion": "Pd 59%, F 40%"}, {"frequency_cm-1": 170, "symmetry": "B2g", "allowed_in": "Raman", "gruneisen_parameter": 1.02, "slope_cm-1_per_GPa": 4.7, "kinetic_energy_and_motion": "F 100%"}, {"frequency_cm-1": 179, "symmetry": "Ag", "allowed_in": "Raman", "gruneisen_parameter": 0.65, "slope_cm-1_per_GPa": 3.2, "kinetic_energy_and_motion": "F 100%"}, {"frequency_cm-1": 182, "symmetry": "B1u", "allowed_in": "infrared", "gruneisen_parameter": 0.2, "slope_cm-1_per_GPa": 1.0, "kinetic_energy_and_motion": "Pd 77%, F 23%"}, {"frequency_cm-1": 187, "symmetry": "B3u", "allowed_in": "infrared", "gruneisen_parameter": 0.56, "slope_cm-1_per_GPa": 2.9, "kinetic_energy_and_motion": "F 71%, Pd 29%"}, {"frequency_cm-1": 201, "symmetry": "Ag", "allowed_in": "Raman", "gruneisen_parameter": 0.84, "slope_cm-1_per_GPa": 4.6, "kinetic_energy_and_motion": "F 100%"}, {"frequency_cm-1": 217, "symmetry": "B2u", "allowed_in": "infrared", "gruneisen_parameter": 0.6, "slope_cm-1_per_GPa": 3.6, "kinetic_energy_and_motion": "F 93%"}, {"frequency_cm-1": 219, "symmetry": "B1g", "allowed_in": "Raman", "gruneisen_parameter": 1.36, "slope_cm-1_per_GPa": 8.1, "kinetic_energy_and_motion": "F 100%"}, {"frequency_cm-1": 220, "symmetry": "Au", "allowed_in": "neither Raman nor infrared", "gruneisen_parameter": 0.47, "slope_cm-1_per_GPa": 2.8, "kinetic_energy_and_motion": "F 86%"}, {"frequency_cm-1": 231, "symmetry": "B3u", "allowed_in": "infrared", "gruneisen_parameter": 0.31, "slope_cm-1_per_GPa": 1.9, "kinetic_energy_and_motion": "F 80%, Pd 20%"}, {"frequency_cm-1": 241, "symmetry": "B1u", "allowed_in": "infrared", "gruneisen_parameter": 0.36, "slope_cm-1_per_GPa": 2.4, "kinetic_energy_and_motion": "F 77%, Pd 23%"}, {"frequency_cm-1": 243, "symmetry": "B2g", "allowed_in": "Raman", "gruneisen_parameter": 0.74, "slope_cm-1_per_GPa": 4.9, "kinetic_energy_and_motion": "F 100%"}, {"frequency_cm-1": 246, "symmetry": "B3g", "allowed_in": "Raman", "gruneisen_parameter": 1.62, "slope_cm-1_per_GPa": 10.9, "kinetic_energy_and_motion": "F 100%"}, {"frequency_cm-1": 268, "symmetry": "B1u", "allowed_in": "infrared", "gruneisen_parameter": 0.12, "slope_cm-1_per_GPa": 0.9, "kinetic_energy_and_motion": "F 55%, Pd 45%; stretches Pd–F"}, {"frequency_cm-1": 280, "symmetry": "Ag", "allowed_in": "Raman", "gruneisen_parameter": 1.05, "slope_cm-1_per_GPa": 8.0, "kinetic_energy_and_motion": "F 100%"}, {"frequency_cm-1": 324, "symmetry": "B1u", "allowed_in": "infrared", "gruneisen_parameter": 1.1, "slope_cm-1_per_GPa": 9.7, "kinetic_energy_and_motion": "F 81%, Pd 19%; stretches Pd–F"}, {"frequency_cm-1": 330, "symmetry": "B2u", "allowed_in": "infrared", "gruneisen_parameter": 1.0, "slope_cm-1_per_GPa": 9.0, "kinetic_energy_and_motion": "F 78%, Pd 22%; stretches Pd–F"}, {"frequency_cm-1": 333, "symmetry": "B3u", "allowed_in": "infrared", "gruneisen_parameter": 0.9, "slope_cm-1_per_GPa": 8.2, "kinetic_energy_and_motion": "F 70%, Pd 30%; stretches Pd–F"}, {"frequency_cm-1": 337, "symmetry": "Au", "allowed_in": "neither Raman nor infrared", "gruneisen_parameter": 0.87, "slope_cm-1_per_GPa": 8.0, "kinetic_energy_and_motion": "F 71%, Pd 29%; stretches Pd–F"}, {"frequency_cm-1": 357, "symmetry": "B3g", "allowed_in": "Raman", "gruneisen_parameter": 0.2, "slope_cm-1_per_GPa": 2.0, "kinetic_energy_and_motion": "F 100%; stretches Pd–F"}, {"frequency_cm-1": 367, "symmetry": "B2u", "allowed_in": "infrared", "gruneisen_parameter": 0.15, "slope_cm-1_per_GPa": 1.5, "kinetic_energy_and_motion": "F 85%, Pd 15%; stretches Pd–F"}, {"frequency_cm-1": 436, "symmetry": "B1g", "allowed_in": "Raman", "gruneisen_parameter": 0.53, "slope_cm-1_per_GPa": 6.3, "kinetic_energy_and_motion": "F 100%; stretches Pd–F"}, {"frequency_cm-1": 475, "symmetry": "B3g", "allowed_in": "Raman", "gruneisen_parameter": 0.56, "slope_cm-1_per_GPa": 7.3, "kinetic_energy_and_motion": "F 100%; stretches Pd–F"}, {"frequency_cm-1": 479, "symmetry": "B2g", "allowed_in": "Raman", "gruneisen_parameter": 0.56, "slope_cm-1_per_GPa": 7.4, "kinetic_energy_and_motion": "F 100%; stretches Pd–F"}, {"frequency_cm-1": 506, "symmetry": "B2u", "allowed_in": "infrared", "gruneisen_parameter": 0.64, "slope_cm-1_per_GPa": 8.8, "kinetic_energy_and_motion": "F 75%, Pd 25%; stretches Pd–F"}, {"frequency_cm-1": 506, "symmetry": "B1u", "allowed_in": "infrared", "gruneisen_parameter": 0.66, "slope_cm-1_per_GPa": 9.1, "kinetic_energy_and_motion": "F 75%, Pd 25%; stretches Pd–F"}, {"frequency_cm-1": 510, "symmetry": "Ag", "allowed_in": "Raman", "gruneisen_parameter": 0.66, "slope_cm-1_per_GPa": 9.1, "kinetic_energy_and_motion": "F 100%; stretches Pd–F"}, {"frequency_cm-1": 519, "symmetry": "B3u", "allowed_in": "infrared", "gruneisen_parameter": 0.68, "slope_cm-1_per_GPa": 9.6, "kinetic_energy_and_motion": "F 77%, Pd 23%; stretches Pd–F"}, {"frequency_cm-1": 520, "symmetry": "Au", "allowed_in": "neither Raman nor infrared", "gruneisen_parameter": 0.68, "slope_cm-1_per_GPa": 9.6, "kinetic_energy_and_motion": "F 77%, Pd 23%; stretches Pd–F"}], "bulk_modulus_GPa": 37, "percent_change_of_axes_for_1_percent_of_volume": {"a": 0.63, "b": 0.06, "c": 0.31}}, "ground_state": {"method": "r²SCAN", "program": "dft", "energy_above_hull_meV_per_atom": 0, "magnetic_order": "antiferromagnetic"}, "notes_on_the_results": {"notes": ["A separate calculation of its harmonic spectrum, by frozen waves, found no imaginary mode at its own wavevectors.", "The remaining notes are on the crystal's structure and ground state.", "Without a U, the gap in r²SCAN of a compound with moments on an open d shell can be several times too narrow."]}, "run_times": {"this_property": ["r²SCAN relaxation in a fixed cell, 8 runs (16 atoms, 144 k-points, spin-polarised): from 18 s (1 step) to 53 s (5 steps) on 16 vCPUs (AMD EPYC), summing to 4.3 min.", "r²SCAN finite-difference Γ-point phonons with their ground state, 4 runs (16 atoms, spin-polarised): from 2.5 min (75 k-points) to 38 min (384 k-points) on 16 vCPUs, summing to 90 min.", "Together these used 25 vCPU-hours."]}}